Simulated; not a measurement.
{"title": "Diffusion of Si through Ti₂AlC, by Al vacancies", "series": ["Guests in Ti₂AlC, on the Al site", "Si in conducting carbides, on a metal's site"], "method": "Plane-wave PAW DFT in our DFT code, in a neutral periodic cell of the ideal crystal, of fixed size, at 0 K, with no zero-point energy or spin–orbit coupling. The learned potential PET-OMat-S 1.0 proposed starting structures, and gives none of the values. r²SCAN relaxed them with quicker settings: a 2×2×2 k-mesh, a smearing of 0.2 eV, coarser grids, larger cores for a host's late metals, and plane waves that fade out around 390 eV. r²SCAN's energies are single points at those structures, on a 6×6×5 mesh (interpolated from a coarser one) with that cutoff at 390 eV and a search for lower electronic and magnetic states, and are extrapolated from a smearing of 0.1 eV to none. PBEsol, RPBE and optB86b-vdW gave single points on the coarse mesh, with spin only where r²SCAN has moments and with those structures stretched to each one's own lattice, and take r²SCAN's correction for the mesh. HSE06 did likewise at r²SCAN's lattice, for r²SCAN's lowest form and highest saddle alone, though a hybrid on so coarse a mesh is unreliable in a conductor.", "search": "The potential found 8 forms and tried 36 paths between them. r²SCAN then made 4 relaxations, screened the saddles that could matter by single points, and made 4 climbing-image elastic bands, from bent starts. No saddle's vibrations were calculated. The search allows one vacancy, within 6.1 Å of the guest, and at most one host atom on a wrong site, so it leaves out clusters of vacancies. This is diffusion through the perfect lattice, while in a real film grain boundaries are often much faster.", "definitions": "The migration barrier is the highest saddle of the lowest path found on which the guest can travel without end, over the defect's lowest form. The pair has to travel as a whole, so the vacancy must also get round the guest, or leave it and come back. A binding energy is positive where the two attract. The activation energies are the highest saddle over the lone guest on its site, with and without the cost of making the vacancy, and hold at low temperature while few guests are paired. But where a vacancy costs less than the binding energy, most guests on these sites are paired in equilibrium, so the one with equilibrium vacancies counts from the pair, and equals the migration barrier. Clusters aren't allowed for. A guest that prefers another sort of site has to pay that difference too. A removed host atom joins its own pure element (hexagonal close-packed Ti; face-centred cubic Al; diamond), so energies for different sites aren't for one equilibrium. A relaxation volume is by how much the defect would swell the crystal at a fixed shape (which the bulk modulus also assumes), and directions are on the conventional cell's three axes.", "known_errors": "Against measurements, the main method's activation energies with equilibrium vacancies, taken at a pure element's chemical potential or midway between the two and not at these records' narrower limits, were 51% off on average (2.25 eV, and at worst 101% too high, for Mo in MoSi₂) for 10 cases in TiC, ZrC, NbC, NiAl, MoSi₂, TiSi₂, CoSi₂ and TiN, and 9 were too high. That misses our mark for the values. The other functionals erred alike. The cell's size and the search's limits explain a part. The rest, which wasn't tested, is probably that real samples are off stoichiometry, and diffuse by clusters of defects or along boundaries. So diffusion in a real film may be many decades faster. The barrier wasn't checked apart from the other terms. In tests, a final mesh 1.6 times as dense moved 9 barriers by 0.01 eV on average (0.4% of their size, and 0.03 eV at most), and 21 vacancies' formation energies by 0.03 eV on average (1.4% of their size, and 0.13 eV at most). Cells of twice the size moved 14 barriers by 0.09 eV on average (3.0% of their size, and 0.39 eV at most), and 12 vacancies' formation energies by 0.07 eV on average (2.3% of their size, and 0.29 eV at most). VASP in our DFT code's place moved 7 barriers by 0.01 eV on average (0.3% of their size, and 0.02 eV at most), and 4 vacancies' formation energies by 0.01 eV on average (0.3% of their size, and 0.02 eV at most). The search can miss a lower path or form. Of 53 routes that a test searched again, twice as hard and with other potentials, 4 ended with a saddle or a resting form over 0.1 eV lower, and 2 with one that much higher, by up to 23% of the barrier. Binding energies are less sure in proportion. The denser mesh moved 7 of them by 0.03 eV on average (9% of their size, and 0.06 eV at most), and the larger cells moved 10 by 0.04 eV (10%, and 0.14 eV at most).", "host": {"name": "Ti₂AlC", "structure": "layered MAX phase", "space_group": "P6_3/mmc (194)", "r²SCAN lattice constants, Å": [3.055, 3.055, 13.717], "r²SCAN bulk modulus, GPa": 147, "supercell": "128 sites, at least 12.22 Å from their images", "formation energy, eV per atom": {"r²SCAN": -0.83, "PBEsol": -0.77, "RPBE": -0.74, "optB86b-vdW": -0.77}, "r²SCAN mean Bader charges, e": {"Ti": 1.45, "Al": -0.82, "C": -2.07}}, "values": {"migration barrier, eV": {"r²SCAN": 0.93, "PBEsol": 0.9, "RPBE": 0.86, "optB86b-vdW": 0.85, "HSE06": 0.99}, "vacancy's formation energy, eV": {"against pure Al": {"r²SCAN": 3.05, "PBEsol": 3.01, "RPBE": 2.76, "optB86b-vdW": 3.0}}, "activation energy with equilibrium vacancies, eV": {"against pure Al": {"r²SCAN": 3.84, "PBEsol": 3.83, "RPBE": 3.52, "optB86b-vdW": 3.75}}, "binding energy of the lowest pair, eV": {"r²SCAN": 0.13, "PBEsol": 0.09, "RPBE": 0.1, "optB86b-vdW": 0.1}, "activation energy at a fixed concentration of vacancies, eV": {"r²SCAN": 0.79, "PBEsol": 0.81, "RPBE": 0.75, "optB86b-vdW": 0.75}, "r²SCAN binding energy of a pair 5.29 Å apart, partly with the quicker settings, eV": 0.01, "the path's highest hop that moves the guest": {"in which": "the guest moves 3.08 Å", "its top over the lowest pair, eV": {"r²SCAN": 0.7, "PBEsol": 0.77, "RPBE": 0.69, "optB86b-vdW": 0.72}}, "directions": "That barrier is for travel within the (0 0 1) plane or any equivalent. No way in all three dimensions was established. A vacancy that goes further than 6.1 Å from the guest wasn't tried, and might open more directions at that barrier.", "agreement": "r²SCAN, PBEsol, RPBE and optB86b-vdW put the migration barrier from 0.85 to 0.93 eV, a spread of 9% of r²SCAN's value."}, "rates": {"about": "Each is log₁₀ of a rate in s⁻¹, as ν exp(−E/kT) with that functional's energy. ν is 4.1 THz, the frequency in a sine-shaped well of the limiting hop's r²SCAN height, length and mass. That leaves out the entropy and the number of equivalent hops, which can add two or more decades, and an error of 0.1 eV is 0.75 decades at 400 °C.", "one pair's passages over the highest saddle": {"100 °C": {"r²SCAN": 0.1, "PBEsol": 0.4, "RPBE": 1.0, "optB86b-vdW": 1.1}, "400 °C": {"r²SCAN": 5.7, "PBEsol": 5.8, "RPBE": 6.2, "optB86b-vdW": 6.3}, "800 °C": {"r²SCAN": 8.3, "PBEsol": 8.4, "RPBE": 8.6, "optB86b-vdW": 8.6}}}, "the lowest form, in r²SCAN": {"form": "The guest is on a site of Al, 0.06 Å from its centre. Empty site: Al (3.1 Å from the guest).", "guest's nearest atoms' distances, Å": {"Ti": [2.81, 2.81, 2.83, 2.83, 2.88, 2.88], "Al": [3.03, 3.05, 3.08, 3.14, 3.18]}, "guest's Bader charge, e": -1.54, "guest's Bader volume, Å³": 27.8, "guest's moment, μB": 0.0, "relaxation volume, Å³": -4.5, "atoms around the guest (x y z from it, Å)": "Ti 1.48 -0.87 2.22; Ti 1.48 -0.87 -2.22; Ti -0.05 1.72 -2.24; Ti -0.05 1.73 2.24; Ti -1.57 -0.91 2.23; Ti -1.57 -0.91 -2.23; Al 1.51 2.62 0.00; Al 3.05 0.02 0.00; Al -1.62 2.62 0.00; Al -3.14 -0.01 0.00; Al -1.60 -2.75 0.00"}, "the highest saddle, in r²SCAN": {"on a hop in which": "an atom of Al moves 3.1 Å", "that atom's nearest atoms' distances, Å": {"Al": [2.59, 2.94], "Ti": [2.67, 2.67, 2.99, 3.0, 3.09, 3.09]}, "guest's nearest atoms' distances, Å": {"Ti": [2.82, 2.82, 2.84, 2.84, 2.86, 2.86], "Al": [3.03, 3.06, 3.08, 3.15, 3.16]}, "guest's Bader charge, e": -1.5, "guest's Bader volume, Å³": 26.8, "guest's moment, μB": 0.0, "relaxation volume, Å³": -2.4, "atoms around the guest (x y z from it, Å)": "Ti 0.02 1.71 -2.24; Ti 0.02 1.71 2.24; Ti -1.50 -0.92 2.23; Ti -1.50 -0.92 -2.23; Ti 1.58 -0.92 -2.21; Ti 1.58 -0.92 2.21; Al -1.56 2.60 0.00; Al -3.06 -0.01 0.00; Al 1.57 2.65 0.00; Al 3.14 0.24 0.00; Al -1.54 -2.76 0.00"}, "path": {"about": "Energies here are r²SCAN's with the quicker settings, over form A, which is the lowest with the final ones. These hops can be repeated without end, and each round advances the guest by 2.65 Å along [1 2 0] on average.", "forms": {"A": {"energy, eV": 0.0, "form": "The guest is on a site of Al, 0.06 Å from its centre. Empty site: Al (3.1 Å from the guest)."}, "B": {"energy, eV": 0.13, "form": "The guest is on a site of Al, 0.02 Å from its centre. Empty site: Al (5.3 Å from the guest)."}}, "hops": [{"from": "A", "to": "B", "in which": "an atom of Al moves 3.1 Å", "top, eV": 0.9}, {"from": "B", "to": "A", "in which": "an atom of Al moves 3.1 Å", "top, eV": 0.9}, {"from": "A", "to": "A", "in which": "an atom of Al moves 3.11 Å", "top, eV": 0.78}, {"from": "A", "to": "A", "in which": "the guest moves 3.08 Å", "top, eV": 0.67}]}, "run_times": ["r²SCAN relaxation of the perfect supercell, in our DFT code (128 atoms): 74 s on 16 vCPUs (AMD EPYC).", "r²SCAN single points at the full cutoff, on the fine mesh with a search for lower electronic states, and on the coarse mesh, in our DFT code, 8 runs (127 to 128 atoms): 283 to 1,436 s each on 32 vCPUs (AMD EPYC).", "single points in PBEsol, RPBE, optB86b-vdW, in our DFT code, 4 runs (127 to 128 atoms): 124 to 776 s each on 8 vCPUs (AMD EPYC).", "relaxations of a reference crystal or molecule in each functional, in our DFT code, 10 runs (1 to 8 atoms): 4 to 49 s each on 8 vCPUs (AMD EPYC, Intel Xeon).", "a search for forms and paths with the learned potential PET-OMat-S 1.0, which only proposes structures (127 atoms): 281 s on 8 vCPUs (AMD EPYC).", "a stretch of the search for the lowest path, which is many r²SCAN relaxations and elastic bands, in our DFT code (127 atoms): 1,592 s on 16 vCPUs (AMD EPYC).", "single points in HSE06, in our DFT code (127 atoms): 723 s on 32 vCPUs (AMD EPYC).", "a search for single sites' forms with the learned potential PET-OMat-S 1.0, which only proposes structures, 2 runs (127 to 128 atoms): 48 to 171 s each on 4 vCPUs (AMD EPYC, Intel Xeon).", "r²SCAN relaxations of one site, in our DFT code, 2 runs (127 to 128 atoms): 65 to 98 s each on 8 vCPUs (AMD EPYC)."]}